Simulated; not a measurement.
{"material": "amorphous Sb₃₆Ge₂₄Te₄₀", "family": "selector and phase-change alloys", "design": {"base": "Ge", "second": "Te", "second_percent": 40, "third": "Sb", "third_percent": 36, "fourth": null, "fourth_percent": 0}, "nominal_atomic_percent": {"Ge": 24.0, "Sb": 36.0, "Te": 40.0}, "method": "A learned potential (a NEP) cooled 6 melts of about 100 atoms (starting temperature 1200 K) at 0.7 to 2.1 K/ps, under 0.3 GPa, and another, PET-MAD, annealed them. r²SCAN+rVV10 then relaxed each glass's atoms and volume at 0 K. The melts were cooled under a load, which was chosen to bring six trial glasses near their measured densities. So fast a quench leaves more disorder than a real glass has, and the composition may really crystallise or unmix. The cells were relaxed in r²SCAN+rVV10 at one k-point, without spin, first by VASP and then more tightly by our DFT code, which moved a cell's atoms by up to 0.78 Å. The density, the neighbours, the spectrum and HSE06's levels are our DFT code's, of the cells as it left them. The moduli, the formation energy and any dielectric constant are VASP's, of the cells as VASP had left them. A cell counts as relaxed if no force is over 0.15 eV/Å. A learned potential proposes how the ions follow a strain or a field, and directions in which it slides are pinned. That can leave one cell's modulus a fifth too high. The moduli are Voigt's averages, an upper bound. Neighbours are counted within 0.4 Å of the sum of their covalent radii but not across four-membered rings, and their means are over the atoms. The mean bond length averages each kind of bond's median. The formation energy is from the elements' crystals and molecules, whose runs had their own cutoff and k-meshes, with no correction. The electrons' responses are plain r²SCAN's. The spectrum is our DFT code's, of independent electrons on a 2×2×2 mesh, with the empty bands raised by HSE06's shift. Tauc's line is fitted where α is 100,000 to 400,000 per cm. The index is at 1550 nm, from that spectrum alone. The index leaves out the defects' absorption, below the Tauc gap or under 0.25 eV in r²SCAN. A nearly gapless cell's index can be a fifth from the others'. The gap between a cell's HSE06 levels is left out where its gap at Γ in r²SCAN+rVV10 is under 0.25 eV, as such a cell may have a lower state with spin. In plain r²SCAN the mean gap of the cells whose HSE06 gaps are given is 0.42 eV at Γ, but 0.17 eV on the spectrum's mesh, so a gap at Γ can overstate a cell's band gap.", "check_against_measurements": {"summary": "Against measurements on chalcogenide films and glasses, this method's mean error, and its root-mean-square error in a change, were: density 3% low and 4% (32 cases, and 1 with no value); Young's modulus 14% low and 20% (32 cases); index 7% high and 11% (18 cases); dielectric constant κ 4% high and 24% (8 cases, and 2 with no value); Tauc gap 22% low and 29% (27 cases). Over amorphous materials of all sorts, they were 1% high and 2% for 50 bond lengths, and 1% high and 13% for 53 coordination numbers. Between like materials the Tauc gap did no better than predicting no change. There were too few cases to judge dielectric constant κ. No formation energy or thermal conductivity was compared. The check didn't have our DFT code's relaxation, spectra and levels, so the errors with those are untested.", "properties": {"density": {"bar": "met", "least_change_taken_as_resolved": "10%"}, "Young's modulus": {"bar": "missed, with an error in a change of 20%, against a bar of 13% and 44% for predicting no change", "least_change_taken_as_resolved": "22%"}, "refractive index": {"bar": "missed, with an error in a change of 11%, against a bar of 3.5% and 22% for predicting no change", "least_change_taken_as_resolved": "13%"}, "mean bond length": {"bar": "missed, with an error in a change of 2.7% among films, against a bar of 2% and 22% for predicting no change", "least_change_taken_as_resolved": "4%"}, "mean coordination number": {"bar": "missed, with an error in a change of 13% (15% among films), against a bar of 10% and 69% for predicting no change", "least_change_taken_as_resolved": "17%"}}, "failed": {"Tauc gap, between like materials": "an error in a change of 29%, against a bar of 9% and 24% for predicting no change"}}, "density_g_per_cm3": {"mean": 5.777, "standard_error": 0.023, "cells": 6}, "youngs_modulus_gpa": null, "refractive_index": {"mean": 5.293, "standard_error": 0.124, "cells": 6}, "tauc_gap_ev": {"mean": 0.38, "standard_error": 0.043, "cells": 6}, "mean_coordination": {"mean": 2.917, "standard_error": 0.02, "cells": 6}, "mean_bond_length_angstrom": {"mean": 2.778, "standard_error": 0.01, "cells": 6}, "formation_energy_ev_per_atom": {"mean": 0.071, "standard_error": 0.001, "cells": 6}, "reuss_lower_bound_on_youngs_modulus_gpa": null, "neighbours": {"Ge": {"Ge": {"number": 0.861, "median_distance_angstrom": 2.488}, "Sb": {"number": 0.847, "median_distance_angstrom": 2.7}, "Te": {"number": 1.917, "median_distance_angstrom": 2.701}}, "Sb": {"Ge": {"number": 0.565, "median_distance_angstrom": 2.7}, "Sb": {"number": 1.333, "median_distance_angstrom": 2.912}, "Te": {"number": 1.245, "median_distance_angstrom": 2.888}}, "Te": {"Ge": {"number": 1.15, "median_distance_angstrom": 2.701}, "Sb": {"number": 1.121, "median_distance_angstrom": 2.888}}}, "spectrum": {"note": "Near and below the gap it includes the defect states that so fast a quench leaves. There one cell's transition can dominate, and so coarse a mesh can exaggerate it. Points that those lowest transitions dominate are left out.", "photon_energy_ev": [0.9, 1.4, 1.9, 2.4, 2.9, 3.4], "epsilon_2": [12.483, 17.391, 21.023, 21.763, 20.506, 17.505]}, "each_cells_hse06_gap_between_levels_at_gamma_ev": [null, 0.55, 0.645, 0.631, 0.711, 0.514], "hse06_shift_of_the_spectrum_ev": 0.222, "each_cells_refractive_index": [5.147, 5.162, 5.813, 5.357, 4.953, 5.322], "notes_on_the_results": {"why_null": "Values of youngs_modulus_gpa and reuss_lower_bound_on_youngs_modulus_gpa that aren't known to be sound are left out.", "remarks": ["1 of the 6 melts showed Bragg peaks at first, and ended amorphous only when cooled again, faster.", "Cell 1 gave no response to a field. As VASP had left it, its gap in r²SCAN is under 0.25 eV, which is too narrow for a finite field.", "Cell 2 gave no response to a field. As VASP had left it, its gap in r²SCAN is under 0.25 eV, which is too narrow for a finite field.", "Cell 3 gave no response to a field. The electrons didn't reach self-consistency.", "Cell 4 gave no response to a field. As VASP had left it, its gap in r²SCAN is under 0.25 eV on the spectrum's finer mesh, which is too narrow for a finite field, and its response is left out.", "HSE06's highest filled and lowest empty levels at Γ may be a defect's.", "HSE06's shift is how much further apart it puts the six levels on each side of the gap, on average, than r²SCAN does.", "Tauc's line is fitted to the cells' mean r²SCAN spectrum of independent electrons, raised by HSE06's shift, where α is 100,000 to 400,000 cm⁻¹.", "The cells that have a spectrum have a mean density of 5.777 g/cm³.", "These cells' mean spectrum absorbs at the index's wavelength (α is about 90,000 cm⁻¹), so that figure is the real part."]}, "run_times": ["melt and quench on a learned NEP in LAMMPS, and an anneal on PET-MAD-S 1.6, 6 runs (100 atoms): 1,384 to 1,817 s each on 4 vCPUs (AMD EPYC).", "r²SCAN+rVV10 relaxation in our DFT code, 6 runs (100 atoms): 73 to 177 s each on 8 vCPUs (AMD EPYC).", "r²SCAN optical spectrum and HSE06 levels in our DFT code, 6 runs (100 atoms): 114 to 281 s each on 16 vCPUs (AMD EPYC, Intel Xeon)."]}